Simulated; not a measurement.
{"reaction": "[Co(H₂O)₆]²⁺ + NO₃⁻ ⇌ [Co(NO₃)(H₂O)₅]⁺ + H₂O", "what": "Binding of NO₃⁻, to give Co(II) with 1 × nitrate, at a net charge of +1", "ligand": {"name": "nitrate", "as_a_neutral_molecule": "HNO₃", "SMILES_without_its_movable_protons,_and_with_its_donors_numbered": "[O-:1][N+]([O-:2])=[O:3]"}, "about": "An equilibrium in water at 25 °C and infinite dilution, of the sort that decides what wet etches, cleans and polishes dissolve and keep in solution. A complex here has one central atom, and is given in its lowest form found, with whatever number of bound waters that has. Ions and ligands are crossed to fill series, so many of these species would really precipitate, polymerise or react further, or form too slowly to be seen, and none of that is considered.", "series": ["Binding of NO₃⁻, to give M(II) with 1 × nitrate, at a net charge of +1", "Binding of L, with a charge of −1, to give Co(II) with 1 × L, at a net charge of +1", "Binding of NO₃⁻, to give Co(II) with n × nitrate, at a net charge of +2 − n"], "method": {"solvent": "There are two models of the water, both inside a continuum. The fuller one gives each solute 12 explicit outer waters, beyond any that are bound to its centre. The other has no outer waters. The continuum has no hydrogen bonds, and hydrates small or highly charged ions too weakly, so without outer waters a reaction that neutralises charge is often too favourable by many powers of ten.", "structures": "The learned potential OrbMol-v2, with a cheap continuum and corrections from DFT, searched the number of bound waters, the donors, the protons' places, the shape and the conformation. The lowest forms were then relaxed in B3LYP-D4 by PySCF, in C-PCM water with SMD's radii, with def2-SVP on H to F, def2-TZVP on heavier atoms (less the main groups' f functions), and diffuse functions on N, chalcogens and halogens. They were ranked by their free energy in ωB97M-V, the main method, less 8 kJ/mol for each bound water, which is our estimate of its gain from outer waters. The lowest was given outer waters, as were any close second and any likely form with one or two more bound waters, which may last only among outer ones. The lowest of those was then taken, by that method and the potential's vibrations, or by DFT's own where those were in doubt. It's used in every method. The model with no outer waters uses the form from which that cluster was begun, which needn't be its own lowest. Except under its clusters, a species is described below as it is with no outer waters.", "outer_waters": "The learned potential searched about 250 arrangements of the outer waters on that form, and B3LYP-D4 relaxed the whole of the likeliest cluster in which the solute keeps its protons and ligands. Its vibrations are from one-sided differences of DFT's forces, less the potential's estimate of their anharmonic error. A solute X has the chemical potential of X(H₂O)₁₂, less that of (H₂O)₁₂ at a twelfth of the liquid's concentration. One minimum so stands for the liquid's many arrangements. Bound waters may come off as it relaxes, which leaves more than 12 outer ones, and those further ones are subtracted at water's own chemical potential. The solute's conformation isn't searched again among the waters, so it may keep an inner hydrogen bond that they would really open. A free ligand, or an ion with only water's ligands, usually has the mean of two or three independent searches. Any CCSD(T) value with outer waters is ωB97M-V's, plus what CCSD(T) changes in the reaction without them, in which each proton is for this counted as H₃O⁺ less H₂O. There is none if a species has another form among the waters.", "free_energies": "All methods share the terms for nuclear motion: a rigid rotor with B3LYP-D4's unscaled harmonic vibrations, from differences of its forces, with Grimme's free-rotor entropy for modes under about 100 cm⁻¹. Small imaginary wavenumbers, which waters' nearly free turns often give, count as real. The terms include the spin's multiplicity and the symmetry number, which for a complex and its clusters is that of its donors on the nearest ideal polyhedron, halved if it's chiral and its ligand isn't. A linear complex has the whole molecule's, if that is larger. Other forms, conformers and orbital degeneracy aren't counted. Solutes are at 1 mol/L, and water is the pure liquid.", "energies": "Final energies are single points by PySCF, in the def2-TZVPD basis with density fitting, in SMD's continuum of water at 25 °C, with SMD18's radii for Br and I and at least 2 Å for each metal. Elements past Kr have def2's scalar-relativistic core potentials, and there is no other relativity, no spin–orbit coupling and no counterpoise correction. The second continuum is C-PCM, with 1.2 times the van der Waals radii (1.32 Å for H, and at least 2.4 Å for metals) and no surface tensions. The values in a vacuum are on the same structures. There most ions with two or more negative charges don't bind their last electrons, which only the basis holds in. Open shells are unrestricted. Several fillings of the centre's open shell were tried where its levels lie close.", "water": "With outer waters, a water molecule's chemical potential is the step from (H₂O)₁₂ to (H₂O)₁₃, by the means of about 16 searches of each. Without them, it's that of one molecule in the continuum, at 55.34 mol/L.", "properties": "Charges, spins and Wiberg's bond orders are of ωB97M-V's orbitals in SMD, in intrinsic atomic orbitals that are built on the free atoms' Hartree–Fock orbitals. The frontier levels are that calculation's too, where the lowest empty one is often a diffuse state, and the dipole is about the centre of mass.", "tests": "Of 464 species that were searched again with twice the starts, 13 came out over 14 kJ/mol lower with outer waters, which is 2.5 powers of ten in a constant, and 13 as much higher. The largest fall was 25 kJ/mol. Of 925 searches of outer waters on ions that had several, 1 ended over 25 kJ/mol above their middle one, or the lower of two. Such a stray is left out, but wouldn't be noticed in a complex with a ligand, which nearly always has only one. In 189 reactions with no outer waters, ωB97M-V/def2-QZVPPD was 2.9 kJ/mol from the main method on average (4.2% of their free energies' mean size). In 189 reactions with no outer waters, ωB97M-V by Psi4 was 0.9 kJ/mol from the main method on average (1.3% of their free energies' mean size).", "runs": "The runs below include those on rival forms, whose warnings needn't apply to the forms that are used."}, "results": [{"model": "with 12 outer waters", "equation": "[Co(H₂O)₆]²⁺ + NO₃⁻ ⇌ [Co(NO₃)(H₂O)₅]⁺ + H₂O", "known_error": "Against 553 binding constants that were measured, or follow from measured constants, ωB97M-V's values with 12 outer waters were 2.5 powers of ten off on average (50% of their mean size), with a mean error of +1.8. The other methods' average misses were: PBE0-D3(BJ) 3.3, r²SCAN-D4 2.9, CCSD(T) 2.5 (on 131). Between like-charged cases that differ only in the ion or the ligand, the 2741 changes were off by 67% of their measured mean size, and 92% of the 1754 of a power of ten or more had the right sign. Within one oxidation state, the 2708 changes were off by 67% of their measured mean size, and 92% of the 1736 of a power of ten or more had the right sign. The check of ωB97M-V, whose marks were 2 powers of ten, 50% and 85%, was missed. For the 270 with a ligand that we class, like this one, as binding by one donor, the mean error was +0.3, with a standard deviation of 1.9. For the 137 with this case's charges, the mean error was +1.3, with a standard deviation of 2.0. For the 52 with this ion, the mean error was +2.8, with a standard deviation of 2.4. For the 27 with this ligand, the mean error was +0.6, with a standard deviation of 1.5.", "scatter": "Independent searches of one solute's outer waters scatter by about 6 kJ/mol, which here is a standard deviation of about 1.3 in the value.", "log₁₀ K of binding": {"ωB97M-V": 0.6, "PBE0-D3(BJ)": 1.4, "r²SCAN-D4": 1.3}, "agreement": "The 3 methods agree in sign, and span 0.8. They share the structures and the model of the water, whose errors aren't in that spread."}, {"model": "with no outer waters", "equation": "[Co(H₂O)₆]²⁺ + NO₃⁻ ⇌ [Co(NO₃)(H₂O)₅]⁺ + H₂O", "known_error": "Against 553 binding constants that were measured, or follow from measured constants, ωB97M-V's values with no outer waters were 9.3 powers of ten off on average (185% of their mean size), with a mean error of +9.3. The other methods' average misses were: PBE0-D3(BJ) 10.0, r²SCAN-D4 10.1, LC-ωPBE-D3(BJ) 10.4, CCSD(T) 9.1 (on 188). Between like-charged cases that differ only in the ion or the ligand, the 2741 changes were off by 121% of their measured mean size, and 93% of the 1754 of a power of ten or more had the right sign. Within one oxidation state, the 2708 changes were off by 120% of their measured mean size, and 93% of the 1736 of a power of ten or more had the right sign. The check of ωB97M-V, whose marks were 2 powers of ten, 50% and 85%, was missed. For the 270 with a ligand that we class, like this one, as binding by one donor, the mean error was +6.9, with a standard deviation of 5.1. For the 137 with this case's charges, the mean error was +7.7, with a standard deviation of 4.2. For the 52 with this ion, the mean error was +7.8, with a standard deviation of 5.1. For the 27 with this ligand, the mean error was +2.0, with a standard deviation of 1.7.", "log₁₀ K of binding": {"ωB97M-V": 1.9, "PBE0-D3(BJ)": 1.9, "r²SCAN-D4": 2.8, "LC-ωPBE-D3(BJ)": 1.5}, "agreement": "The 4 methods agree in sign, and span 1.3, or 68% of ωB97M-V's value. They share the structures and the model of the water, whose errors aren't in that spread.", "in_another_continuum": {"ωB97M-V in C-PCM": 3.8}}], "free_energy's_parts_kJ_per_mol": {"ωB97M-V energy in a vacuum": -749.6, "ωB97M-V SMD solvation": 726.8, "B3LYP-D4 nuclear motion, with spin and symmetry": 11.8, "total with no outer waters": -11.0, "ωB97M-V change to the model with outer waters": 7.5, "total with 12 outer waters": -3.5}, "species": [{"species": "[Co(H₂O)₆]²⁺", "spin": "quartet", "spins_tried": ["quartet"], "ωB97M-V_⟨S²⟩": 3.754, "coordination_number": 6, "shape": "octahedral", "bonds_to_the_centre": [{"donor": "H₂O", "B3LYP-D4_lengths_Å": [2.112, 2.113, 2.113, 2.126, 2.126, 2.126], "ωB97M-V_bond_orders": [0.16, 0.16, 0.16, 0.16, 0.16, 0.16]}], "ωB97M-V_charges_e": {"Co": 1.44, "H₂O, on average": 0.09}, "ωB97M-V_spin_on_the_centre": 2.8, "most_positive_proton": {"on": "O", "ωB97M-V_charge_e": 0.436, "B3LYP-D4_bond_length_Å": 0.971}, "ωB97M-V_levels_eV": {"highest filled": -10.672, "lowest empty": 0.311}, "ωB97M-V_dipole_D": 8.37, "ωB97M-V_SMD_solvation_energy_kJ_per_mol": -928.8, "B3LYP-D4_zero_point_energy_kJ_per_mol": 384.8, "B3LYP-D4_symmetric_stretch_of_the_bonds_to_the_centre_cm⁻¹": 346, "symmetry_number": 24, "searched": {"relaxations by the learned potential": 396, "constitutions ranked by DFT": 13, "forms that DFT began to relax": 12}, "other_forms": [{"form": "[Co(H₂O)₅]²⁺", "spin": "quartet", "shape": "trigonal bipyramidal", "donors": {"H₂O": 5}, "free_energy_above_it_with_no_outer_waters_kJ_per_mol": {"ωB97M-V": 27.5, "PBE0-D3(BJ)": 23.6, "r²SCAN-D4": 29.8, "LC-ωPBE-D3(BJ)": 21.7}}], "its_clusters_with_outer_waters": [{"hydrogen_bonds_given_to_the_outer_waters": 12, "hydrogen_bonds_taken_from_them": 6, "ωB97M-V_charge_on_them_e": 0.52, "B3LYP-D4_bonds_to_the_centre_Å": {"H₂O": [2.138, 2.142, 2.143, 2.153, 2.156, 2.156]}, "ωB97M-V_chemical_potential_less_that_with_no_outer_waters_kJ_per_mol": -12.3}, {"hydrogen_bonds_given_to_the_outer_waters": 12, "hydrogen_bonds_taken_from_them": 3, "ωB97M-V_charge_on_them_e": 0.63, "B3LYP-D4_bonds_to_the_centre_Å": {"H₂O": [2.072, 2.134, 2.137, 2.148, 2.15, 2.172]}, "ωB97M-V_chemical_potential_less_that_with_no_outer_waters_kJ_per_mol": -23.4}, {"hydrogen_bonds_given_to_the_outer_waters": 12, "hydrogen_bonds_taken_from_them": 4, "ωB97M-V_charge_on_them_e": 0.59, "B3LYP-D4_bonds_to_the_centre_Å": {"H₂O": [2.073, 2.13, 2.151, 2.156, 2.162, 2.167]}, "ωB97M-V_chemical_potential_less_that_with_no_outer_waters_kJ_per_mol": -14.9}]}, {"species": "NO₃⁻", "spin": "singlet", "ωB97M-V_most_negative_donor's_charge_e": -0.6, "ωB97M-V_levels_eV": {"highest filled": -9.76, "lowest empty": 1.329}, "ωB97M-V_dipole_D": 0.0, "ωB97M-V_SMD_solvation_energy_kJ_per_mol": -255.6, "B3LYP-D4_zero_point_energy_kJ_per_mol": 36.6, "symmetry_number": 6, "searched": {"relaxations by the learned potential": 132, "constitutions ranked by DFT": 1, "forms that DFT began to relax": 1}, "its_clusters_with_outer_waters": [{"hydrogen_bonds_given_to_the_outer_waters": 0, "hydrogen_bonds_taken_from_them": 5, "ωB97M-V_charge_on_them_e": -0.22, "ωB97M-V_chemical_potential_less_that_with_no_outer_waters_kJ_per_mol": 8.0}, {"hydrogen_bonds_given_to_the_outer_waters": 0, "hydrogen_bonds_taken_from_them": 5, "ωB97M-V_charge_on_them_e": -0.22, "ωB97M-V_chemical_potential_less_that_with_no_outer_waters_kJ_per_mol": 6.3}, {"hydrogen_bonds_given_to_the_outer_waters": 0, "hydrogen_bonds_taken_from_them": 6, "ωB97M-V_charge_on_them_e": -0.24, "ωB97M-V_chemical_potential_less_that_with_no_outer_waters_kJ_per_mol": 8.5}]}, {"species": "[Co(NO₃)(H₂O)₅]⁺", "spin": "quartet", "spins_tried": ["quartet"], "ωB97M-V_⟨S²⟩": 3.754, "coordination_number": 6, "shape": "octahedral", "opposite_each_other": ["H₂O and H₂O", "H₂O and H₂O", "H₂O and O of NO₃"], "bonds_to_the_centre": [{"donor": "O of NO₃", "B3LYP-D4_lengths_Å": [2.13], "ωB97M-V_bond_orders": [0.16]}, {"donor": "H₂O", "B3LYP-D4_lengths_Å": [2.112, 2.117, 2.117, 2.118, 2.123], "ωB97M-V_bond_orders": [0.17, 0.16, 0.16, 0.16, 0.16]}], "ωB97M-V_charges_e": {"Co": 1.43, "NO₃": -0.84, "H₂O, on average": 0.08}, "ωB97M-V_spin_on_the_centre": 2.8, "most_positive_proton": {"on": "O", "ωB97M-V_charge_e": 0.436, "B3LYP-D4_bond_length_Å": 0.971}, "ωB97M-V_levels_eV": {"highest filled": -10.348, "lowest empty": 0.422}, "ωB97M-V_dipole_D": 20.83, "ωB97M-V_SMD_solvation_energy_kJ_per_mol": -426.8, "B3LYP-D4_zero_point_energy_kJ_per_mol": 364.2, "symmetry_number": 4, "searched": {"relaxations by the learned potential": 704, "constitutions ranked by DFT": 31, "forms that DFT began to relax": 21}, "other_forms": [{"form": "[Co(NO₃)(H₂O)₄]⁺", "spin": "quartet", "shape": "octahedral", "donors": {"O of NO₃": 2, "H₂O": 4}, "free_energy_above_it_with_no_outer_waters_kJ_per_mol": {"ωB97M-V": 3.6, "PBE0-D3(BJ)": 3.6, "r²SCAN-D4": 3.6, "LC-ωPBE-D3(BJ)": 0.3}}], "B3LYP-D4_harmonic_wavenumbers_cm⁻¹": "6 36 50 63 86 103 122 127 131 134 142 145 145 151 167 210 219 250 298 326 336 342 377 378 394 410 415 540 568 576 582 591 724 756 795 827 1105 1329 1452 1581 1582 1584 1587 1597 3456 3747 3749 3750 3751 3793 3822 3824 3827 3827", "B3LYP-D4_atoms_Å": "Co 0.000 0.000 0.000; O -0.442 1.304 -1.625; N 0.173 2.349 -2.011; O -0.395 3.122 -2.788; O 1.334 2.574 -1.609; O -0.146 1.589 1.391; O 2.067 0.368 -0.227; O 0.383 -1.406 1.538; O 0.016 -1.545 -1.456; O -2.083 -0.311 0.211; H -2.370 -0.751 1.028; H 0.165 -2.438 -1.106; H -0.374 -1.941 1.828; H 0.617 2.188 1.431; H 2.072 1.223 -0.719; H 0.779 -1.050 2.350; H 2.542 0.533 0.604; H 0.668 -1.433 -2.167; H -2.513 -0.797 -0.512; H -0.337 1.345 2.311", "its_clusters_with_outer_waters": [{"hydrogen_bonds_given_to_the_outer_waters": 9, "hydrogen_bonds_taken_from_them": 5, "ωB97M-V_charge_on_them_e": 0.35, "B3LYP-D4_bonds_to_the_centre_Å": {"O of NO₃": [2.158], "H₂O": [2.101, 2.121, 2.13, 2.131, 2.155]}, "ωB97M-V_chemical_potential_less_that_with_no_outer_waters_kJ_per_mol": -10.8}], "the_first_cluster's_B3LYP-D4_atoms_Å": "Co 0.000 0.000 0.000; O -0.413 1.344 -1.637; N 0.188 2.442 -1.866; O -0.354 3.285 -2.582; O 1.315 2.638 -1.365; O -0.085 1.621 1.334; O 2.093 0.214 -0.268; O 0.434 -1.359 1.615; O -0.048 -1.595 -1.411; O -2.097 -0.231 0.305; H -2.256 -0.650 1.186; H 0.445 -2.378 -1.058; H -0.346 -1.413 2.219; H 0.757 2.019 1.662; H 2.187 1.128 -0.602; H 1.186 -0.973 2.121; H 2.526 0.176 0.616; H 0.308 -1.384 -2.315; H -2.509 -0.815 -0.377; H -0.649 1.516 2.138; O 2.599 5.102 -1.128; H 2.044 4.315 -1.316; H 1.970 5.816 -0.946; O -2.729 -1.769 -1.841; H -3.193 -2.620 -1.849; H -1.767 -1.974 -1.762; O -2.007 0.240 -3.714; H -1.606 0.792 -3.012; H -2.429 -0.487 -3.211; O 1.235 -3.490 0.040; H 0.754 -4.316 0.201; H 0.978 -2.891 0.777; O -3.781 2.891 2.733; H -3.691 2.687 1.766; H -4.645 2.535 2.990; O 3.876 4.228 1.139; H 4.672 3.766 0.834; H 3.445 4.571 0.316; O -1.693 1.407 3.558; H -1.330 1.734 4.395; H -2.487 1.972 3.353; O 2.183 2.625 2.487; H 2.815 3.212 1.989; H 1.979 3.092 3.312; O -3.278 2.278 0.130; H -4.041 2.190 -0.461; H -2.873 1.380 0.162; O -1.968 -1.163 2.858; H -2.515 -1.740 3.410; H -1.945 -0.272 3.292; O 0.557 -0.840 -3.932; H 0.639 -1.554 -4.583; H -0.359 -0.489 -4.043; O 2.708 -0.027 2.395; H 2.614 0.938 2.591; H 3.527 -0.320 2.822"}], "run_times": ["a search by a learned potential (OrbMol-v2, with a cheap continuum), with single points by B3LYP-D4 in C-PCM water in PySCF, 6 runs (3 to 22 atoms): 18 to 577 s each on 8 vCPUs (AMD EPYC).", "relaxation of the likeliest forms by B3LYP-D4 in C-PCM water, in PySCF, 5 runs (20 to 22 atoms): 819 to 3,416 s each on 8 vCPUs (AMD EPYC, Intel Xeon).", "a search by a learned potential (OrbMol-v2, with a cheap continuum), with single points and forces by B3LYP-D4 in C-PCM water in PySCF, 3 runs (20 to 22 atoms): 264 to 536 s each on 8 vCPUs (AMD EPYC).", "relaxation of the likeliest forms by B3LYP-D4 in C-PCM water, in PySCF, 2 runs (3 to 4 atoms): 17 to 21 s each on 4 vCPUs (AMD EPYC).", "vibrations by B3LYP-D4 in C-PCM water, in PySCF, 2 runs (3 to 4 atoms): 5 to 14 s each on 4 vCPUs (AMD EPYC, Intel Xeon).", "def2-TZVPD single points in PySCF, in four functionals in SMD water, and in ωB97M-V also in C-PCM and a vacuum, 10 runs (3 to 20 atoms): 11 to 1,123 s each on 4 vCPUs (AMD EPYC, Intel Xeon).", "vibrations by B3LYP-D4 in C-PCM water, in PySCF, 4 runs (16 to 20 atoms): 251 to 599 s each on 16 vCPUs (AMD EPYC, Intel Xeon).", "a search of outer waters by a learned potential (OrbMol-v2, with a cheap continuum), 7 runs (40 to 56 atoms): 620 to 971 s each on 32 vCPUs (AMD EPYC, Intel Xeon).", "relaxation with outer waters by B3LYP-D4 in C-PCM water, in PySCF, 6 runs (40 to 55 atoms): 320 to 1,806 s each on 16 vCPUs (AMD EPYC, Intel Xeon).", "vibrations with outer waters by B3LYP-D4 in C-PCM water, in PySCF, 16 runs (40 to 56 atoms): 1,091 to 2,063 s each on 32 vCPUs (AMD EPYC, Intel Xeon).", "def2-TZVPD single points in PySCF, in three functionals in SMD water, 3 runs (55 atoms): 1,372 to 1,709 s each on 16 vCPUs (AMD EPYC).", "def2-TZVPD single points in PySCF, in three functionals in SMD water, 3 runs (40 atoms): 1,095 to 1,129 s each on 8 vCPUs (Intel Xeon).", "relaxation with outer waters by B3LYP-D4 in C-PCM water, in PySCF (56 atoms): 991 s on 32 vCPUs (AMD EPYC).", "def2-TZVPD single points in PySCF, in three functionals in SMD water (56 atoms): 1,106 s on 32 vCPUs (AMD EPYC)."]}